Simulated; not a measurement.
{"formula": "Nb2MnNi9", "space_group": "P4/mmm", "property": "magnetic ground state among collinear orders", "method": {"name": "r²SCAN", "program": "dft", "known_error": "On metals of V to Ni other than oxides and halides in our tests, it told rightly whether a magnet has a net moment or is an antiferromagnet in 82 of 96, made strong magnets' net moments 14% too large on average, and gave moments to 13 of 22 that have no magnetic order. Its competing phases and elements may have used any of our builds. Put on one zero, their energies agreed within 0.13 meV per atom in nine of ten, but about one magnetic run in fifty ended in another state."}, "notes": ["The moments are spins alone, and a site's is that within a sphere whose radius is about 0.4 of its atom's shortest bond.", "A label such as Ni1 counts that element's sites, in the structure's order.", "Plain r²SCAN's moments in the antiferromagnetic metals that we tested were about right where the measured ones are large, but 1 to 2 μB too high where those are about 2 μB or less. Plain r²SCAN also gives moments, small or large, to many metals that have no magnetic order."], "caution": "Some of these results are doubtful; see the notes after them.", "structure": {"cell": {"a": 3.622, "c": 10.801}, "sites": [["Nb", "2g", 0, 0, 0.3257], ["Mn", "1a", 0, 0, 0], ["Ni", "1c", 0.5, 0.5, 0], ["Ni", "2e", 0, 0.5, 0.5], ["Ni", "2h", 0.5, 0.5, 0.3351], ["Ni", "4i", 0, 0.5, 0.1655]], "relaxed_in": "r²SCAN", "starting_structure": "a calculated one from the Alexandria database"}, "values": {"magnetic_order": "antiferromagnetic", "kind_of_order_is_decided_in_this_method": false, "net_moment_μB_per_formula_unit": 0.0, "site_moments_μB": {"Mn": [3.85, -3.85], "Ni1": [0.43, -0.43], "Ni4": [0.2, -0.2]}, "list_of_orders": [{"order": "the ground state's order (spins opposed in none of the Mn–Mn pairs at 3.62 Å and all at 10.80 Å)", "energy_meV_per_magnetic_atom": -0.2}, {"order": "parallel spins", "energy_meV_per_magnetic_atom": 0}, {"order": "spins opposed in 1/4 of the Mn–Mn pairs at 3.62 Å and none at 10.80 Å", "energy_meV_per_magnetic_atom": 33}, {"order": "spins opposed in half of the Mn–Mn pairs at 3.62 Å and none at 10.80 Å", "energy_meV_per_magnetic_atom": 77}, {"order": "spins opposed in all of the Mn–Mn pairs at 3.62 Å and none at 10.80 Å", "energy_meV_per_magnetic_atom": 116}]}, "ground_state": {"method": "r²SCAN", "program": "dft", "energy_above_hull_meV_per_atom": 36}, "notes_on_the_results": {"notes": ["By their coarse meshes of k-points, the list's energies can be several meV off.", "The magnetic order is undecided, since the lowest states are too close to rank with confidence. One of them has a net moment of 5.1 μB per formula unit, and the values are for another. Spins are parallel out to 10.24 Å, and opposed in all of the Mn–Mn pairs at 10.80 Å and in none at 10.87 Å. The spins form alternating (001) layers, 10.8 Å apart.", "This is the lowest state found from eight collinear starts. The list's distances and energies, per Mn, are from rougher runs with fewer k-points, on the structure relaxed from parallel spins. With the full k-points, and relaxed only where that promised a gain, this state lies 0.4 meV per Mn below parallel spins. Relaxing this order promised next to no gain, so its structure is the one to which the parallel start relaxed. The list leaves out further states, from +77 up."]}}